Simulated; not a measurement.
{"formula": "Ca2Sb", "space_group": "I4/mmm", "property": "Seebeck coefficient against doping and temperature", "of": {"carriers": "electrons"}, "method": {"name": "Boltzmann equation at a constant relaxation time, on r²SCAN's bands with spin–orbit coupling and without rVV10", "program": "The DFT code and BoltzTraP2 26.3.1", "known_error": "In our tests on six undoped semimetals at 300 K, it had the wrong sign in four, and missed the measured coefficients by 9 to 177 μV/K. In later tests with the DFT code on ScAs and WSi₂, whose bands overlap by over 1 eV, it had the right signs, and missed their small coefficients by up to 7 μV/K. In our tests on 18 doped crystals with gaps under 1 eV in r²SCAN, it missed 76 measured coefficients by 24 μV/K in the median, and nine in ten by under 100."}, "notes": ["BoltzTraP2 interpolated the bands from 115 k-points that symmetry leaves distinct, and misses further points near the edges by about 1 meV.", "The undoped values hang on the gap, and the coefficient above all on the assumption that electrons and holes have the same relaxation time.", "Each mass is that of one parabolic band with as many electrons and the same conductivity or Seebeck coefficient. Those are of the electrons alone, and count the undoped crystal's own among them.", "While one sign of carrier conducts, the coefficient depends on how the relaxation time changes with energy, and not on its length. The second set of values has scattering in proportion to the density of states, which in doped crystals missed measurements by more, nearly always falling short, and sometimes had the wrong sign.", "Doping only moves the Fermi level in the static crystal's bands, which is crude at 10²¹ per cm³. Phonon drag and polarons are left out, and whether the crystal can be so doped or so heated isn't calculated."], "caution": "Some of these results are doubtful; see the notes after them.", "values": {"net_doping_per_cm3": [1e+18, 1e+19, 1e+20, 1e+21], "seebeck_coefficient_microvolt_per_K": {"300 K": [-68, -123, -136, -25], "600 K": [-74, -79, -114, -55], "900 K": [-84, -86, -100, -84]}, "seebeck_coefficient_with_scattering_by_density_of_states_microvolt_per_K": {"300 K": [-199, -204, -129, -2], "600 K": [-167, -166, -148, -18], "900 K": [-143, -142, -133, -36]}, "seebeck_coefficient_by_axis_microvolt_per_K": {"a": {"300 K": [-104, -151, -139, -23], "600 K": [-96, -101, -126, -50], "900 K": [-97, -98, -109, -77]}, "c": {"300 K": [218, 160, -48, -140], "600 K": [192, 188, 132, -202], "900 K": [104, 102, 64, -216]}}, "conductivity_over_relaxation_time_1e18_per_ohm_m_s": {"300 K": [0.82, 0.93, 3.5, 29], "600 K": [4.1, 4.1, 5.4, 29], "900 K": [7.9, 8.0, 8.9, 29]}, "conductivity_over_relaxation_time_by_axis_1e18_per_ohm_m_s": {"a": {"300 K": [1.1, 1.3, 5.0, 42], "600 K": [5.6, 5.8, 7.7, 42], "900 K": [11, 11, 13, 41]}, "c": {"300 K": [0.28, 0.25, 0.37, 1.6], "600 K": [0.95, 0.93, 0.71, 3.0], "900 K": [1.5, 1.5, 1.3, 4.6]}}, "undoped_seebeck_coefficient_microvolt_per_K": {"300 K": -61, "600 K": -73, "900 K": -84}, "undoped_seebeck_coefficient_with_scattering_by_density_of_states_microvolt_per_K": {"300 K": -198, "600 K": -167, "900 K": -143}, "undoped_seebeck_coefficient_by_axis_microvolt_per_K": {"a": {"300 K": -98, "600 K": -96, "900 K": -97}, "c": {"300 K": 223, "600 K": 192, "900 K": 105}}, "undoped_conductivity_over_relaxation_time_1e18_per_ohm_m_s": {"300 K": 0.81, "600 K": 4.1, "900 K": 7.9}, "undoped_conductivity_over_relaxation_time_by_axis_1e18_per_ohm_m_s": {"a": {"300 K": 1.1, "600 K": 5.6, "900 K": 11}, "c": {"300 K": 0.28, "600 K": 0.96, "900 K": 1.5}}, "undoped_carriers_of_each_sign_per_cm3": {"300 K": 1.6e+19, "600 K": 9.2e+19, "900 K": 2e+20}, "fermi_level_above_the_conduction_band_bottom_eV": {"300 K": [-0.02, -0.01, 0.04, 0.34], "600 K": [0.01, 0.01, 0.04, 0.33], "900 K": [0.04, 0.04, 0.07, 0.32]}, "conductivity_mass_in_electron_masses": {"300 K": [0.81, 0.81, 0.82, 0.98], "600 K": [0.85, 0.85, 0.86, 0.97], "900 K": [0.89, 0.89, 0.9, 0.97]}, "seebeck_mass_in_electron_masses": {"300 K": [1.3, 1.3, 1.2, 0.84], "600 K": [1.1, 1.0, 1.0, 0.93], "900 K": [0.96, 0.96, 0.95, 1.0]}, "highest_power_factor_over_relaxation_time_1e10_W_per_m_K2_s": {"300 K": 6.4, "600 K": 11, "900 K": 21}, "doping_at_that_power_factor_per_cm3": {"300 K": 1e+20, "600 K": 3e+20, "900 K": 1e+21}, "seebeck_coefficient_at_that_power_factor_microvolt_per_K": {"300 K": -133, "600 K": -104, "900 K": -84}, "with_a_coefficient_of_at_least_100_microvolt_per_K": {"highest_power_factor_over_relaxation_time_1e10_W_per_m_K2_s": {"900 K": 18}, "doping_at_that_power_factor_per_cm3": {"900 K": 6e+20}, "seebeck_coefficient_at_that_power_factor_microvolt_per_K": {"900 K": -100}}, "gap_of_these_bands_eV": 0.08}, "structure": {"cell": {"a": 4.74, "c": 16.645}, "sites": [["Ca", "4c", 0, 0.5, 0], ["Ca", "4e", 0, 0, 0.1752], ["Sb", "4e", 0, 0, 0.3644]], "relaxed_in": "r²SCAN+rVV10", "starting_structure": "a calculated one from the Materials Project"}, "ground_state": {"method": "r²SCAN+rVV10", "program": "dft", "energy_above_hull_meV_per_atom": 0, "magnetic_order": "none"}, "notes_on_the_results": {"notes": ["The undoped crystal's own electrons and holes change the coefficient by 10 μV/K or more up to 10¹⁹ per cm³ at 300 K, up to 10²⁰ at 600 K and up to 10²⁰ at 900 K, and the second set's often at heavier doping and lower temperature too. Those values hang on the gap, and on giving electrons and holes the same relaxation time. r²SCAN usually makes a gap too narrow. HSE06 gives these bands a gap of 0.43 eV.", "The bands have a gap of 0.08 eV, against a gap of 0.08 eV without spin–orbit coupling. A narrow gap or an overlap can change much with the method, and these results with it.", "Within 0.3 eV of their bottom, the conduction bands have minima at the zone-boundary point k = (0.5, 0.5, 0.5) (2 valleys). Here k is in the reciprocal axes of the conventional cell. Valleys with a barrier of under 15 meV between them count as one.", "The values without an axis are for grains of all orientations side by side. It can conduct under 5% as well along c as it does at best, so the coefficient there is of little use, and a few carriers of the other sign can set it.", "The highest power factor is sought among the dopings of 10¹⁷ to 10²¹ per cm³ that give the coefficient the carriers' own sign, and leave the Fermi level within 0.5 eV of the gap. At 900 K it is still rising at one of those limits. At 900 K its coefficient is under 100 μV/K in size, so the carriers' own conduction of heat would leave a poor thermoelectric.", "The remaining notes are on the crystal's structure and ground state.", "In r²SCAN+rVV10, a gap as narrow as this crystal's is often half the real one, or less."]}, "run_times": {"this_property": ["r²SCAN single point, 2 runs (6 atoms): 4 s (75 k-points) and 7 s (243 k-points) on 4 vCPUs (AMD EPYC).", "r²SCAN single point with band energies, 2 runs (6 atoms, 147 k-points): 8 s (bands at 10 k-points) and 9 s (bands at 67 k-points) on 4 vCPUs (AMD EPYC).", "r²SCAN+SOC single point with band energies, 3 runs (6 atoms, 100 k-points): from 7 s (bands at 30 k-points) to 18 s (bands at 78 k-points) on 16 vCPUs (AMD EPYC), summing to 34 s.", "BoltzTraP2, band interpolation and Boltzmann transport (6 atoms, 5 bands, 115 irreducible k-points): 4 s on 4 vCPUs (Intel Xeon).", "BoltzTraP2, band interpolation and search for valleys (6 atoms, 5 bands, 115 irreducible k-points): 3 s on 4 vCPUs (Intel Xeon).", "Together these used 11 vCPU-minutes."]}}